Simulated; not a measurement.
{"material": "Zn0.67Mg0.33O with Sc on 12.5% of the cation sites and compensating vacancies on 6.25% of the cation sites, stress-free", "wanted": "its permittivity, stiffness and piezoelectric constants", "series": ["Zn0.67Mg0.33O with 6 X on cation sites and 3 cation vacancies, in a cell of 48 formula units, stress-free: the element X changes", "Zn0.67Mg0.33O with 2n Sc on cation sites and n cation vacancies, in a cell of 48 formula units, stress-free: the number n changes"], "method": "Plane-wave PAW DFT in our DFT code, at 0 K, in a neutral periodic cell of 48 formula units, Zn23Mg16Sc6O48, with a smooth cutoff centred at 570 eV (510 in HSE06). Structures were searched with the learned potential PET-MAD, and relaxed on the forces of r²SCAN+rVV10. The cations are in one fixed quasi-random arrangement. Vacancies and guest anions are on the lowest sites that a search of the stress-free phase found. The cell's a and c are relaxed, and it keeps its hexagonal shape. Values in r²SCAN, PBEsol, LDA and HSE06 are each relaxed again in that functional, on its own lattice. Gaps are between the last filled and the first empty level on four k-points that include Γ, after a search for lower electronic states. Optical permittivities and Born charges are by perturbation theory, on k-points that our DFT code refines. The ions' harmonic response, the stiffness and the Berry phases are by finite differences on a shifted 2×2×2 k-mesh, and in HSE06 on those four points.", "definitions": "Permittivities are relative and at fixed strain, stiffnesses are at fixed field, and piezoelectric constants are the proper ones. All are those of one domain, with no part from moving walls, hopping defects or a change of phase. Axis 3 is c, from a cation to the anion that it bonds along c, and the tensors are averaged about it. d33f = e33/C33 and e31f = e31 − e33·C13/C33 are a clamped film's, kt² = e33²/(e33² + ε₀·ε33·C33), and the sound speed is the longitudinal one at open circuit. The effective polar frequency is that at which one vibration with all the Born charges' strength would give the ions' part of the permittivity. The shifts are means along axis 3, for a field or a strain along it, and linearity is tested only there. Coordinations are Hoppe's effective ones.", "known_errors": ["Mean errors of r²SCAN+rVV10 against measurements at room temperature, with marks that were set beforehand: undoped wurtzites' stiffness, 5% on 15 values (mark 10%); undoped wurtzites' piezoelectric constants, 17% on 6 values (mark 20%); undoped wurtzites' static permittivity, 8% on 5 values (mark 15%); d33 in wurtzite alloys other than AlScN, 57% on 4 values (mark 30%), which misses; their gain in d33, 37% on 6 changes with doping (mark 50%); wurtzites' optical permittivity, 12% on 11 values (mark 10%) and 37% on 5 changes with doping (mark 50%), which misses.", "For ZnO and its alloys alone, the sizes were off by these amounts: static permittivity +12 to +18% (2 values); constants e +9 to +43% (3 values); constants d +71 to +122% (2 values); stiffness −19 to +14% (5 values); optical permittivity +13 to +20% (7 values).", "Most alloys' measured values are films' or resonators', and laboratories differ by up to about half, so that error may not all be the method's. Strained films, GaN's piezoelectric constants and hosts other than AlN, GaN and ZnO weren't checked against measurements.", "Against denser k-meshes, in three alloys, the semilocal permittivities, stiffnesses and e33 moved by 0.2% at most, and the shears' e by under 2%.", "In 8 polar cells VASP, along our DFT code's patterns of shifts, differed on average by 12.6% in the ions' part of ε33, 1.2% in e33 and 0.3% in C33.", "In 12 nitride alloys, the standard deviation between two or three quasi-random arrangements was 0 to 8% in e33, 1 to 12% in d33f and 0 to 5% in ε33."], "doubts": ["Some of these results are doubtful; see the notes after them."], "phases": {"wurtzite": {"static_permittivity_33": {"r²SCAN+rVV10": 13.19, "r²SCAN": 11.2, "PBEsol": 12.03, "LDA": 12.64, "HSE06": 10.98}, "static_permittivity_11": {"r²SCAN+rVV10": 7.56, "r²SCAN": 7.63, "PBEsol": 8.17, "LDA": 7.86, "HSE06": 7.39}, "optical_permittivity_33": {"r²SCAN+rVV10": 3.59, "r²SCAN": 3.55, "PBEsol": 3.93, "LDA": 3.9, "HSE06": 3.29}, "optical_permittivity_11": {"r²SCAN+rVV10": 3.53, "r²SCAN": 3.49, "PBEsol": 3.85, "LDA": 3.82, "HSE06": 3.24}, "e33_C_per_m2": {"r²SCAN+rVV10": 2.83, "r²SCAN": 2.12, "PBEsol": 2.18, "LDA": 2.78, "HSE06": 1.99}, "e31_C_per_m2": {"r²SCAN+rVV10": -0.45, "r²SCAN": -0.45, "PBEsol": -0.44, "LDA": -0.44, "HSE06": -0.41}, "e15_C_per_m2": {"r²SCAN+rVV10": -0.31, "r²SCAN": -0.31, "PBEsol": -0.32, "LDA": -0.33, "HSE06": -0.3}, "d33_pm_per_V": {"r²SCAN+rVV10": 410.8, "r²SCAN": 58.3, "PBEsol": 69.0, "LDA": 345.0, "HSE06": 41.6}, "d31_pm_per_V": {"r²SCAN+rVV10": -133.8, "r²SCAN": -20.2, "PBEsol": -23.8, "LDA": -111.3, "HSE06": -14.4}, "d15_pm_per_V": {"r²SCAN+rVV10": -6.5, "r²SCAN": -6.8, "PBEsol": -7.4, "LDA": -7.2, "HSE06": -6.1}, "d33f_pm_per_V": {"r²SCAN+rVV10": 43.5, "r²SCAN": 22.0, "PBEsol": 24.56, "LDA": 42.26, "HSE06": 18.78}, "e31f_C_per_m2": {"r²SCAN+rVV10": -4.34, "r²SCAN": -2.36, "PBEsol": -2.48, "LDA": -4.22, "HSE06": -1.99}, "thickness_coupling_kt2_percent": {"r²SCAN+rVV10": 51.3, "r²SCAN": 32.0, "PBEsol": 33.4, "LDA": 51.2, "HSE06": 27.8}, "C33_GPa": {"r²SCAN+rVV10": 65, "r²SCAN": 96, "PBEsol": 89, "LDA": 66, "HSE06": 106}, "C11_GPa": {"r²SCAN+rVV10": 168, "r²SCAN": 168, "PBEsol": 160, "LDA": 171, "HSE06": 172}, "C12_GPa": {"r²SCAN+rVV10": 110, "r²SCAN": 104, "PBEsol": 100, "LDA": 111, "HSE06": 101}, "C13_GPa": {"r²SCAN+rVV10": 89, "r²SCAN": 87, "PBEsol": 83, "LDA": 90, "HSE06": 84}, "C44_GPa": {"r²SCAN+rVV10": 48, "r²SCAN": 46, "PBEsol": 43, "LDA": 46, "HSE06": 48}, "sound_speed_along_c_km_per_s": {"r²SCAN+rVV10": 5.59, "r²SCAN": 5.8, "PBEsol": 5.62, "LDA": 5.54, "HSE06": 5.93}, "gap_eV": {"r²SCAN+rVV10": 1.89, "r²SCAN": 1.92, "PBEsol": 1.39, "LDA": 1.51, "HSE06": 3.0}, "lattice_constants_A": {"r²SCAN+rVV10": [3.341, 4.899], "r²SCAN": [3.33, 5.009], "PBEsol": [3.329, 5.005], "LDA": [3.303, 4.879], "HSE06": [3.333, 5.046]}, "what_explains_them_in_r²SCAN+rVV10": {"c_over_a": 1.466, "mean_u": 0.4212, "least_and_most_buckling_of_a_column_A": [-0.13, 0.47], "volume_per_cation_site_A3": 23.68, "density_g_per_cm3": 4.281, "by_element": {"Zn": {"coordination": 3.9, "bond_A": 1.971, "bader_charge_e": 1.28, "born_charge_11_33_e": [2.01, 2.04], "shift_against_O_pm_per_MV_per_cm": 0.48, "shift_against_O_pm_per_percent_of_strain": 1.94}, "Mg": {"coordination": 4.0, "bond_A": 1.975, "bader_charge_e": 1.74, "born_charge_11_33_e": [1.89, 2.05], "shift_against_O_pm_per_MV_per_cm": 0.75, "shift_against_O_pm_per_percent_of_strain": 2.51}, "Sc": {"coordination": 4.2, "bond_A": 2.017, "bader_charge_e": 2.04, "born_charge_11_33_e": [3.14, 3.42], "shift_against_O_pm_per_MV_per_cm": 0.64, "shift_against_O_pm_per_percent_of_strain": 2.03}, "O": {"coordination": 3.8, "bond_A": 1.979, "bader_charge_e": -1.45, "born_charge_11_33_e": [-1.98, -2.09]}}, "largest_shear_stress_that_the_held_shape_leaves_GPa": 0.3, "vacancies'_and_guest_anions'_sites": [{"what": "cation vacancy", "bonded_sites": ["O", "O", "O", "O"], "nearest_dopant_A": 3.1, "nearest_vacancy_A": 5.7}, {"what": "cation vacancy", "bonded_sites": ["O", "O", "O", "O"], "nearest_dopant_A": 3.1, "nearest_vacancy_A": 3.1}, {"what": "cation vacancy", "bonded_sites": ["O", "O", "O", "O"], "nearest_dopant_A": 3.1, "nearest_vacancy_A": 3.1}], "effective_polar_frequency_11_33_per_cm": [432, 295], "ions'_part_of_the_permittivity_33": {"linear": 9.6, "between fields of ±1 MV/cm": 9.7}, "with_the_ions_clamped": {"e33_C_per_m2": -0.3, "C33_GPa": 243}, "ions'_part_of_e33_C_per_m2": {"linear": 3.14, "between strains of ±0.5%": 3.1}}}}, "changes": {"from": "ZnO with Mg on 33.3% of the cation sites, stress-free", "the wurtzite phase's static permittivity along c": {"r²SCAN+rVV10": 4.97, "r²SCAN": 2.88, "PBEsol": 3.01, "LDA": 4.15, "HSE06": 2.92, "methods_agree_on_the_sign": "yes"}, "the wurtzite phase's e33, in C/m²": {"r²SCAN+rVV10": 1.38, "r²SCAN": 0.73, "PBEsol": 0.8, "LDA": 1.33, "HSE06": 0.68, "methods_agree_on_the_sign": "yes"}, "the wurtzite phase's d33 with its plane clamped, in pm/V": {"r²SCAN+rVV10": 36.15, "r²SCAN": 14.96, "PBEsol": 17.3, "LDA": 35.24, "HSE06": 12.13, "methods_agree_on_the_sign": "yes"}, "the wurtzite phase's thickness coupling kt², in %": {"r²SCAN+rVV10": 38.5, "r²SCAN": 20.3, "PBEsol": 22.2, "LDA": 39.3, "HSE06": 16.9, "methods_agree_on_the_sign": "yes"}, "the wurtzite phase's C33, in GPa": {"r²SCAN+rVV10": -132, "r²SCAN": -101, "PBEsol": -101, "LDA": -140, "HSE06": -92, "methods_agree_on_the_sign": "yes"}}, "r²SCAN+rVV10_structure_of_the_wurtzite_phase": {"cell_A": [[10.023, 0.0, 0.0], [0.0, 11.573, 0.0], [0.0, 0.0, 9.799]], "fractional_positions": {"Zn": "0.0008 0.0028 0.9932; 0.1706 0.2431 0.0153; 0.9901 0.1642 0.2292; 0.0027 0.0025 0.5145; 0.1623 0.9201 0.2566; 0.0135 0.5032 0.4985; 0.9997 0.6706 0.7718; 0.1671 0.9173 0.7564; 0.3450 0.1633 0.2532; 0.5066 0.2499 0.5031; 0.3484 0.4990 0.0308; 0.4970 0.7565 0.0037; 0.5039 0.9184 0.2529; 0.4983 0.7514 0.5035; 0.4964 0.9173 0.7558; 0.8316 0.2491 0.9978; 0.6601 0.1714 0.2461; 0.6618 0.0010 0.5053; 0.8340 0.2348 0.5024; 0.6629 0.1625 0.7540; 0.8307 0.9263 0.2532; 0.6610 0.6725 0.7481; 0.8336 0.9226 0.7580", "Mg": "0.1691 0.4163 0.2471; 0.9939 0.4877 0.0054; 0.1710 0.7518 0.9960; 0.1701 0.7504 0.5151; 0.3301 0.0012 0.0085; 0.4945 0.2494 0.9894; 0.3336 0.9920 0.4997; 0.3284 0.1599 0.7478; 0.4989 0.4154 0.7117; 0.3352 0.6785 0.2536; 0.3516 0.5014 0.4685; 0.3383 0.6644 0.7581; 0.6660 0.0032 0.0016; 0.8184 0.4158 0.2797; 0.8265 0.7564 0.0100; 0.6591 0.6613 0.2554", "Sc": "0.1673 0.2462 0.4797; 0.1772 0.4155 0.7559; 0.0019 0.6628 0.2317; 0.8256 0.4162 0.7048; 0.6653 0.4980 0.9781; 0.8332 0.7530 0.4985", "O": "0.9984 0.9937 0.2034; 0.1712 0.2484 0.2325; 0.9982 0.1590 0.4433; 0.1735 0.4199 0.4527; 0.0007 0.9814 0.7074; 0.1844 0.2598 0.6822; 0.0009 0.1695 0.0041; 0.1692 0.4141 0.9653; 0.9964 0.4914 0.2086; 0.1665 0.7534 0.1998; 0.0070 0.6680 0.4436; 0.1647 0.9120 0.4588; 0.0084 0.5071 0.7113; 0.1666 0.7436 0.7191; 0.9954 0.6632 0.9835; 0.1676 0.9162 0.9588; 0.3312 0.9950 0.2104; 0.4971 0.2346 0.1862; 0.3374 0.1573 0.4605; 0.5014 0.4094 0.5086; 0.3314 0.9946 0.7012; 0.4952 0.2409 0.7205; 0.3253 0.1628 0.9494; 0.4909 0.4167 0.9422; 0.3176 0.5162 0.2235; 0.5021 0.7527 0.2052; 0.3320 0.6734 0.4558; 0.5008 0.9164 0.4555; 0.3283 0.5067 0.6973; 0.4969 0.7522 0.7072; 0.3352 0.6649 0.9600; 0.4971 0.9215 0.9583; 0.6668 0.9997 0.2019; 0.8259 0.2573 0.2101; 0.6656 0.1612 0.4509; 0.8549 0.4109 0.4821; 0.6647 0.9941 0.7089; 0.8143 0.2505 0.6992; 0.6675 0.1669 0.9559; 0.8391 0.4114 0.9289; 0.7040 0.5159 0.1746; 0.8322 0.7526 0.2175; 0.6672 0.6838 0.4532; 0.8324 0.9209 0.4581; 0.6643 0.5060 0.7497; 0.8364 0.7457 0.7060; 0.6651 0.6766 0.9556; 0.8316 0.9172 0.9594"}}, "notes_on_the_results": {"doubts": ["The wurtzite phase's softest strain has a modulus of 5 GPa in r²SCAN+rVV10, 29 GPa in r²SCAN, 27 GPa in PBEsol, 6 GPa in LDA and 33 GPa in HSE06, so the constants d that involve it are uncertain.", "The methods disagree widely on the wurtzite phase's d33 with its plane clamped, in pm/V: from 18.78 to 43.5."]}, "run_times": ["one phase's search with PET-MAD, and its r²SCAN+rVV10 relaxations in our DFT code, 2 runs (93 atoms): 1,087 to 1,753 s each on 8 vCPUs (Intel Xeon).", "r²SCAN+rVV10 relaxations and responses to fields and strains, for 1 phase, in our DFT code (93 atoms): 3,691 s on 16 vCPUs (AMD EPYC).", "the phases relaxed again in r²SCAN, in our DFT code, with steps from PET-MAD (93 atoms): 90 s on 8 vCPUs (Intel Xeon).", "r²SCAN relaxations and responses to fields and strains, for 1 phase, in our DFT code (93 atoms): 76 s on one H100.", "the phases relaxed again in PBEsol, in our DFT code, with steps from PET-MAD (93 atoms): 52 s on 8 vCPUs (Intel Xeon).", "PBEsol relaxations and responses to fields and strains, for 1 phase, in our DFT code (93 atoms): 2,067 s on 16 vCPUs (AMD EPYC).", "the phases relaxed again in LDA, in our DFT code, with steps from PET-MAD (93 atoms): 56 s on 8 vCPUs (Intel Xeon).", "LDA relaxations and responses to fields and strains, for 1 phase, in our DFT code (93 atoms): 1,302 s on 16 vCPUs (AMD EPYC).", "HSE06 relaxations and responses to fields and strains, for 1 phase, in our DFT code (93 atoms): 221 s on one H100."]}